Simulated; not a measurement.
{"formula": "PdSe2", "space_group": "P2_1/c", "property": "band gap under pressure", "method": {"name": "r²SCAN+rVV10, from cells of slightly less and more volume with the shape and atoms relaxed, at 0 K", "program": "dft", "known_error": "In our tests of r²SCAN on nine mostly stiff crystals without moments, the gap's dE/d ln V was on average 1.0 eV from the measured one and its dE/dP 7 meV per GPa, though a soft crystal's error per GPa can be many times that."}, "notes": ["Its molecules, chains or layers are only weakly bound to one another, so the modulus, and any slope per GPa, is rough."], "caution": "The crystal's structure or ground state is in some doubt; see the notes after the results.", "values": {"gap_slope_with_pressure_meV_per_GPa": -115, "gap_slope_with_log_volume_eV": 3.59, "least_direct_gap_slope_with_log_volume_eV": 3.74, "hydrostatic_bulk_modulus_GPa": 31.3}, "structure": {"cell": {"a": 4.176, "b": 5.723, "c": 5.88, "beta": 110.62}, "sites": [["Pd", "2a", 0, 0, 0], ["Se", "4e", 0.191, 0.1098, 0.6658]], "relaxed_in": "r²SCAN+rVV10", "starting_structure": "a calculated one from the Alexandria database"}, "ground_state": {"method": "r²SCAN+rVV10", "program": "dft", "energy_above_hull_meV_per_atom": 10, "band_gap_eV": 0.43, "magnetic_order": "none"}, "notes_on_the_results": {"notes": ["With 2% less and more volume (steps of 0.02 in ln V), and the shape and atoms relaxed, the pressure changes by +0.68 and −0.57 GPa, which is a bulk modulus of 31.3 GPa. Each 1% of volume changes a by 0.78%, b by 0.06% and c by 0.08%, and the angles too.", "The r²SCAN+rVV10 gap changes by −73 meV when squeezed and by +70 meV when stretched, so dE/d ln V is 3.59 eV and dE/dP is −114.7 meV per GPa.", "The least direct gap changes by −78 meV when squeezed and by +72 meV when stretched, so its dE/d ln V is 3.74 eV and its dE/dP is −119.6 meV per GPa.", "The remaining notes are on the crystal's structure and ground state.", "The crystal lies 10 meV per atom above another structure of this formula, one built by analogy with a form of PtSe₂, in space group P-3m1.", "In r²SCAN+rVV10, a gap as narrow as this crystal's is often half the real one, or less."]}, "run_times": {"this_property": ["r²SCAN+rVV10 relaxation in a fixed cell, 9 runs (6 atoms, 320 k-points): from 7 s (1 step) to 20 s (4 steps) on 16 vCPUs (AMD EPYC), summing to 2.0 min.", "r²SCAN+rVV10 single point with band energies, 3 runs (6 atoms, 162 k-points): from 16 s (bands at 71 k-points) to 24 s (bands at 99 k-points) on 4 vCPUs (AMD EPYC), summing to 61 s.", "Together these used 36 vCPU-minutes."]}}